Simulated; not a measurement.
{"formula": "Hf4Bi2SbAs", "space_group": "P-3m1", "property": "Bader charges", "method": {"name": "r²SCAN, with Bader's analysis of the density", "program": "our DFT code", "known_error": "In our tests on over 100 crystals, our DFT code's and VASP's mean charges of an element differed by 0.01 e in the median, and by about 0.3 e at most, in perchlorates, where our DFT code's match a calculation with all the electrons."}, "notes": ["Sites are numbered by element in the order of the structure's list, and are given only where an element's atoms differ by 0.05 e or more.", "A Bader charge is not an oxidation state: in a salt it's usually smaller, and in an alloy it also counts how the atoms share the space.", "Our own script averages the atoms' charges, and gives any maximum of the density on a bond between two like atoms of a non-metal or metalloid to those atoms.", "Electrons between the atoms, as in an electride, count as an atom's unless the density has a maximum there.", "The values leave out spin–orbit coupling."], "structure": {"cell": {"a": 4.03, "c": 13.49}, "sites": [["Hf", "2d", "1/3", "2/3", 0.12], ["Hf", "2d", "1/3", "2/3", 0.4027], ["Bi", "2d", "1/3", "2/3", 0.7412], ["Sb", "1a", 0, 0, 0], ["As", "1b", 0, 0, 0.5]], "relaxed_in": "r²SCAN", "starting_structure": "a calculated one from the Open Quantum Materials Database"}, "values": {"mean_charges_e": {"Hf": 1.5, "Bi": -1.26, "Sb": -1.62, "As": -1.88}, "charges_of_unlike_sites_e": {"Hf1": 1.47, "Hf2": 1.53}, "mean_basin_volumes_Å3": {"Hf": 16.0, "Bi": 33.9, "Sb": 31.7, "As": 26.2}}, "ground_state": {"method": "r²SCAN", "program": "our DFT code", "energy_above_hull_meV_per_atom": 52, "magnetic_order": "none"}, "run_times": {"this_property": ["Our DFT code, r²SCAN single point with Bader charges (8 atoms, 576 k-points): 36 s on 4 vCPUs (AMD EPYC)."]}}